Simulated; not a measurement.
{"formula": "C13H14O3S", "space_group": "P-1", "property": "effective masses", "method": {"name": "r²SCAN+rVV10 without spin–orbit coupling or phonons, as the bare bands' conductivity masses, averaged over each edge's carriers at 300 K", "program": "The DFT code and BoltzTraP2 26.3.1"}, "notes": ["A carrier's mass is the harmonic mean over directions.", "The distance to the next band is the least at one k-point, among the states within 0.1 eV of the edge.", "Values are capped at 50 mₑ. A heavier mass is only rough, and the interpolation's noise can make it far too light.", "Coordinates of k are in the reciprocal axes of the conventional cell.", "The remaining notes are on the crystal's structure and ground state.", "In a crystal of molecules, the gap in r²SCAN+rVV10 was typically 35 to 45% narrower than by G₀W₀ in our tests."], "caution": "Some of these results are doubtful; see the notes after them.", "structure": {"cell": {"a": 5.014, "b": 7.822, "c": 14.866, "alpha": 95.84, "beta": 92.88, "gamma": 89.74}, "sites": [["C", "2i", 0.0313, 0.0707, 0.1565], ["C", "2i", 0.0398, 0.8821, 0.7574], ["C", "2i", 0.1191, 0.3041, 0.0573], ["C", "2i", 0.1749, 0.5591, 0.6925], ["C", "2i", 0.2236, 0.1477, 0.1001], ["C", "2i", 0.2419, 0.8284, 0.4065], ["C", "2i", 0.2466, 0.9985, 0.7393], ["C", "2i", 0.2842, 0.1106, 0.8182], ["C", "2i", 0.3469, 0.6847, 0.4611], ["C", "2i", 0.3778, 0.7418, 0.2468], ["C", "2i", 0.4019, 0.0169, 0.6657], ["C", "2i", 0.4087, 0.8526, 0.3274], ["C", "2i", 0.4703, 0.242, 0.8277], ["H", "2i", 0.0357, 0.8009, 0.3821], ["H", "2i", 0.131, 0.4511, 0.6417], ["H", "2i", 0.1942, 0.5794, 0.9804], ["H", "2i", 0.1895, 0.5143, 0.7595], ["H", "2i", 0.2172, 0.6668, 0.5163], ["H", "2i", 0.2355, 0.9496, 0.4503], ["H", "2i", 0.2298, 0.6401, 0.2424], ["H", "2i", 0.2799, 0.0539, 0.0446], ["H", "2i", 0.3634, 0.6173, 0.6786], ["H", "2i", 0.3567, 0.563, 0.4182], ["H", "2i", 0.4062, 0.187, 0.1396], ["H", "2i", 0.3758, 0.9299, 0.6043], ["H", "2i", 0.4515, 0.2868, 0.5098], ["H", "2i", 0.496, 0.3278, 0.8895], ["O", "2i", 0.114, 0.0684, 0.8822], ["O", "2i", 0.142, 0.6845, 0.9499], ["O", "2i", 0.2719, 0.4088, 0.0315], ["S", "2i", 0.0952, 0.287, 0.316]], "relaxed_in": "r²SCAN+rVV10", "starting_structure": "a measured one from the Crystallography Open Database"}, "values": {"electron_mass_mₑ": 7.4, "electron_masses_by_direction_mₑ": {"along a": 2.6, "at 5° from [01−1]": "over 50", "at 22° from the normal to the ac plane": "over 50"}, "electron_density_of_states_mass_mₑ": 8.7, "effective_density_of_conduction_states_at_300_K_per_cm3": 6.4e+20, "conduction_bottom_at": "zone-boundary point k = (0.5, 0, 0)", "distance_to_the_next_conduction_band_eV": 0.0, "hole_mass_mₑ": 7.1, "hole_masses_by_direction_mₑ": {"at 7° from b": 2.8, "at 8° from a": 17, "normal to the ab plane": "over 50"}, "hole_density_of_states_mass_mₑ": 12, "effective_density_of_valence_states_at_300_K_per_cm3": 9.9e+20, "valence_top_at": "zone-boundary point k = (0.5, 0, −0.5)", "distance_to_the_next_valence_band_eV": 0.0}, "ground_state": {"method": "r²SCAN+rVV10", "program": "dft", "energy_above_hull_meV_per_atom": 157, "magnetic_order": "none"}, "notes_on_the_results": {"notes": ["Electrons, whose edge lies at the zone-boundary point k = (0.5, 0, 0): 2.65 mₑ along a, 57 at 5° from [01−1] and 96 at 22° from the normal to the ac plane, with a harmonic mean of 7.39. Their density-of-states mass, with all bands and valleys, is 8.69 mₑ. At the edge's own wavevector, the next band lies 0.03 eV higher. Among the states within 0.1 eV of the edge, that vertical distance falls to zero.", "The valence band comes within 0.02 eV of its top at the zone-boundary point k = (0.5, 0, 0) too.", "Holes, whose edge lies at the zone-boundary point k = (0.5, 0, −0.5): 2.80 mₑ at 7° from b, 16.6 at 8° from a and 210 normal to the ab plane, with a harmonic mean of 7.12. Their band comes within 0.02 eV of that edge at the zone-boundary point k = (0.5, 0, 0), where the gap counts as direct. Their density-of-states mass, with all bands and valleys, is 11.6 mₑ. At the edge's own wavevector, the next band lies 0.01 eV lower. Among the states within 0.1 eV of the edge, that vertical distance falls to zero.", "HSE06 puts the valence top at zone-boundary point k = (0, 0, 0.5), so the holes' masses may differ from these.", "The remaining notes are on the crystal's structure and ground state.", "Its volume ends 6% smaller than in the measured structure from which it began. The calculation leaves out thermal and zero-point expansion."], "on_the_method": {"known_error": "We have no test on crystals of molecules or on bands as narrow as its electrons' and holes', whose masses depend strongly on the functional, and whose real carriers often hop as small polarons."}}, "run_times": {"this_property": ["r²SCAN+rVV10 single point with band energies, 5 runs (62 atoms, 18 k-points): from 7 s (bands at 1 k-point) to 58 s (bands at 320 k-points) on 16 vCPUs, summing to 2.9 min.", "BoltzTraP2, band interpolation and Boltzmann transport (62 atoms, 9 bands, 308 irreducible k-points): 3 s on 4 vCPUs (AMD EPYC).", "Together these used 47 vCPU-minutes."]}}